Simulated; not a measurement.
{"title": "Selective deposition: the packing of a layer of NMe₃ [trimethylamine] on bare Cu(111)", "series": [{"series": "Selective deposition: a layer of NMe₃ [trimethylamine] on each surface", "what_changes": "the surface"}, {"series": "Selective deposition: a layer of each inhibitor on bare Cu(111)", "what_changes": "the inhibitor"}], "layer": "a layer of C₃H₈N from NMe₃, held by N–Cu and C–Cu bonds", "equation": "NMe₃ → C₃H₈N* + ½ H₂", "notation": "A star marks what is bound to the surface.", "method": {"slab": "The slab was cut from the bulk crystal, with 4 atomic layers. The lowest 2 are held at the bulk's places. Its pattern was then repeated in a wider cell. For this record DFT relaxed all but the 54 held atoms of the slab's 108 (Cu₁₀₈), in a periodic cell of 13.08 by 13.08 Å at 120° (1.48 nm²) that is 22.5 Å high.", "dft": "Plane-wave PAW DFT, with a cutoff of 510 eV (around which the plane waves fade out), a 2×2 mesh of k-points shifted from Γ by 0.5 and 0.5 of a step, Gaussian smearing of 0.2 eV and a dipole correction. Each gas is one molecule in a box, at the same cutoff. Structures were converged on r²SCAN+rVV10's own forces, nearly always to 0.04 eV/Å, and to 0.1 unless a doubt says otherwise, by our optimiser, in which a learned potential only chooses the next point. Each energy is then a single point with a search for lower electronic states, magnetic ones included. The values in optB88-vdW, rev-vdW-DF2 and RPBE are such single points on r²SCAN+rVV10's structures, and not those methods' own minima or saddles. RPBE has no dispersion term, so can put a state that dispersion binds, as it does a large adsorbed molecule, far too high.", "form": "Its form is the product of a first reaction on the clean face: scission of one of its C–H bonds. The hydrogen that it leaves on the face is taken to go as H₂, with no barrier calculated. The fragment may well go on to lose more, which this layer leaves out.", "search": "Molecules were added one at a time, from 501 starts in all, which the potential PET-MAD (PET-MAD-S 1.6, learned from r²SCAN without spin), with D3(BJ) added, relaxed and ranked. The molecules could change their sites, and evenly spaced starts were tried too. The best were also annealed from 450 K with a second learned potential. At each listed coverage DFT took a few steps from the best few of each search, and relaxed the lowest. A lower packing may exist."}, "known_errors": ["This method's transition states missed our check against measurements: r²SCAN+rVV10 put 18 of 19, mostly of small molecules on silicon and metals, lower against the gas than experiments do, and was off by 0.38 eV on average (76% of their mean size, or 3.7 decades in a rate at 250 °C), and rev-vdW-DF2 by 0.30 eV (59%). A second check judged r²SCAN+rVV10's mean errors by pass marks that we fixed beforehand. Its measurements are mostly of small molecules, and its desorptions mostly of weakly bound ones, near 200 K. The 55 free-energy barriers to desorption from metals were 22% off, mostly too high, which passes, but is no better than guessing one value for all (rev-vdW-DF2 was 30% off, mostly too low, and misses). Without Au and Ag r²SCAN+rVV10's error is 32%, which would miss. The 31 on bare oxides and graphite were 18% off, which passes (rev-vdW-DF2 was 29% off, and misses). The 20 prefactors of desorption were 1.5 decades off, mostly too high, which only just passes, but is no better than guessing one value for all. The 16 free-energy barriers to a first reaction on metals were 26% off, mostly too low, which misses (rev-vdW-DF2 was 26% off, mostly too low, and misses). The 14 free-energy barriers to a layer's decomposition on metals were 51% off, mostly too high, which misses, and is no better than guessing one value for all (rev-vdW-DF2 was 50% off, and misses). The worst was four times too high, in a perfect layer that left its fragments no free site, and 3 more layers gave no value. The 10 chances that a precursor reacts at a collision were 4.2 decades off, too high in 8, which misses, and is no better than guessing one value for all (rev-vdW-DF2 was 4.0 decades off, too high in 8, and misses). About half of those references are our estimates from the dose that saturates a face, whereas the calculation is for its best site. The 12 chances that H₂ or CH₄ reacts at a collision with a metal were 1.6 decades off, too high in 12, which passes (rev-vdW-DF2 was 1.0 decades off, too high in 10, and passes). The 43 full layers' densities were 27% off, which misses. On metals the outcome was right for 42 of 43 molecules that react on heating, and 18 of 27 that leave whole, which misses. Another 5 of its slowest cases hadn't ended. No rate was checked for a precursor of Mo, Ru or Hf, on a native oxide, or for any precursor on a layer.", "Of 30 random early layers that were searched again, twice as hard and from another seed, 28 (nine on conductors) were compared in r²SCAN+rVV10, as the other two had since been given another form. The full layer's count changed in 10 (36%), by one molecule in seven and by two in three, so its density is rough. At the same coverage the mean energy of adding moved by 0.05 eV on average (4% of its mean size), either way. The first molecule's moved by over 0.1 eV in five, and by 0.69 eV (32%) at most.", "Every molecule takes one form, that of the first on the clean face, and counts only if it lies about as close to the face as that. Later reactions, such as further bonds to the face or cross-links, are left out, as are the barriers to adding each molecule. The cell holds a whole number of molecules, so the density comes in steps of 0.67 per nm². A real layer has disorder and gaps that so small a cell can't show.", "Energies are electronic ones, extrapolated to no smearing, with no zero-point, thermal or entropy terms and no spin–orbit coupling. They hold for this slab and coverage, and the slab's size wasn't varied for this case.", "These are calculated steps on ideal slabs, and no forecast of whether or where a film grows, even where the methods agree. A rule that we built on such steps called 22 of 50 published cases of selective deposition rightly (44%), where always saying “no selectivity” gets 25."], "coverages": {"about": "An energy of adding is the equation's, for each molecule that was added since the row before, and is negative where that is favourable. Heights are those of each molecule's top atom above the clean face's four highest heavy atoms. The hidden share and the widest opening (a circle's diameter) are of the molecules' van der Waals spheres, seen from straight above. The spacing is the mean distance to the nearest molecule's foot. Charges are Bader's, for each molecule's largest fragment. All but the energies are r²SCAN+rVV10's.", "in_order": [{"molecules": 0, "per_nm2": 0.0, "dipole_e_Å": 0.01, "work_function_eV": 4.94}, {"molecules": 1, "per_nm2": 0.7, "energy_of_adding_eV": {"r²SCAN+rVV10": -0.06, "rev-vdW-DF2": 0.21, "optB88-vdW": 0.18, "RPBE": 1.33}, "bonds_to_the_face": {"C–Cu": {"for_each_molecule": 2.0, "mean_Å": 2.18}, "N–Cu": {"for_each_molecule": 1.0, "mean_Å": 2.07}}, "heights_Å": [3.9], "spacing_Å": 13.1, "hidden_share": 0.19, "widest_opening_Å": 8.6, "charge_e": -0.23, "dipole_e_Å": 0.62, "work_function_eV": 4.2}, {"molecules": 2, "per_nm2": 1.3, "bonds_to_the_face": {"C–Cu": {"for_each_molecule": 2.0, "mean_Å": 2.19}, "N–Cu": {"for_each_molecule": 1.0, "mean_Å": 2.09}}, "heights_Å": [3.9, 3.9], "spacing_Å": 4.8, "hidden_share": 0.38, "widest_opening_Å": 7.2, "charge_e": -0.28, "dipole_e_Å": 1.06, "work_function_eV": 3.68}, {"molecules": 3, "per_nm2": 2.0, "bonds_to_the_face": {"C–Cu": {"for_each_molecule": 2.0, "mean_Å": 2.21}, "N–Cu": {"for_each_molecule": 1.0, "mean_Å": 2.1}}, "heights_Å": [4.0, 4.0, 4.0], "spacing_Å": 4.8, "hidden_share": 0.56, "widest_opening_Å": 5.8, "charge_e": -0.31, "dipole_e_Å": 1.37, "work_function_eV": 3.28}, {"molecules": 4, "per_nm2": 2.7, "is": "the full layer", "bonds_to_the_face": {"C–Cu": {"for_each_molecule": 1.8, "mean_Å": 2.18}, "N–Cu": {"for_each_molecule": 1.0, "mean_Å": 2.12}}, "heights_Å": [4.0, 4.0, 4.0, 4.0], "spacing_Å": 5.1, "hidden_share": 0.75, "widest_opening_Å": 2.1, "charge_e": -0.34, "dipole_e_Å": 1.64, "work_function_eV": 2.96}, {"molecules": 5, "per_nm2": 3.4, "is": "one more than the full layer", "bonds_to_the_face": {"C–Cu": {"for_each_molecule": 2.0, "mean_Å": 2.18}, "N–Cu": {"for_each_molecule": 1.0, "mean_Å": 2.19}}, "heights_Å": [4.0, 4.0, 4.0, 4.1, 4.1], "spacing_Å": 5.1, "hidden_share": 0.86, "widest_opening_Å": 2.3, "charge_e": -0.36, "dipole_e_Å": 1.81, "work_function_eV": 2.74}]}, "full_layer": {"criterion": "By our own criterion the layer is full once further molecules would each gain over 0.5 eV less than the first, on average. That is the least limit that we use.", "molecules": 4, "per_nm2": 2.7, "count_by_each_method_among_the_listed_coverages": {"r²SCAN+rVV10": 4, "rev-vdW-DF2": 4, "optB88-vdW": 4, "RPBE": 4}}, "values": [{"quantity": "the energy of adding the first molecule", "eV": {"r²SCAN+rVV10": -0.06, "rev-vdW-DF2": 0.21, "optB88-vdW": 0.18, "RPBE": 1.33}, "agreement": "The slab's 3 methods with dispersion disagree on the sign, and span 0.27 eV, or 450% of r²SCAN+rVV10's value. RPBE, without dispersion, has the opposite sign to r²SCAN+rVV10."}, {"quantity": "the mean energy of adding a molecule, up to the full layer", "eV": {"r²SCAN+rVV10": 0.08, "rev-vdW-DF2": 0.33, "optB88-vdW": 0.29, "RPBE": 1.54}, "agreement": "The slab's 3 methods with dispersion agree on the sign, and span 0.25 eV, or 312% of r²SCAN+rVV10's value. RPBE, without dispersion, has the same sign as r²SCAN+rVV10."}], "notes": ["On a 3×3 mesh of k-points, r²SCAN+rVV10 moves the first molecule's energy by -0.02 eV.", "On a 3×3 mesh of k-points, r²SCAN+rVV10 moves the full layer's mean energy by -0.02 eV."], "structure": {"about": "The full layer as r²SCAN+rVV10 relaxed it, in Å, without the hydrogens on carbon. The vacuum lies along +z.", "cell_in_the_plane": [[13.08, 0.0], [-6.54, 11.33]], "molecules": ["C -6.55 11.72 14.00; N -5.90 10.42 14.32; C -6.76 9.55 15.12; C -4.62 10.61 14.99", "C 11.32 3.88 13.96; N 9.88 3.89 14.31; C 9.50 5.11 15.02; C 9.50 2.73 15.11", "C -0.36 9.71 13.97; N 0.38 10.94 14.36; C 1.53 10.62 15.21; C -0.50 11.88 15.05", "C 1.86 3.53 13.98; N 2.64 4.76 14.30; C 3.83 4.47 15.10; C 1.81 5.75 14.99"], "atoms_of_the_face_that_they_are_bonded_to": "Cu -1.43 4.99 12.21; Cu -1.47 2.56 12.13; Cu 0.81 3.73 12.20; Cu 2.95 5.09 12.25; Cu 0.67 1.18 12.21; Cu 2.89 2.47 12.15; Cu -5.79 9.98 12.26; Cu 9.36 3.78 12.26; Cu -1.43 10.00 12.21; Cu 7.28 0.04 12.29; Cu 0.70 8.79 12.16"}, "notes_on_the_results": {"doubts": ["By r²SCAN+rVV10 this form wouldn't be taken up in 100 s at 100 Pa and then stay for a second, between 100 and 300 °C, so the layer may not form.", "At 200 °C, with the inhibitor at 100 Pa and what it gives off at 0.1 Pa, this layer's free energy is about 2.0 eV a cell above that of the clean face, by r²SCAN+rVV10 and a lone molecule's thermal terms. So it would fill only with more of the inhibitor, or less of that gas."]}, "run_times": ["search for a layer's packing with the learned potential PET-MAD and D3(BJ), 7 runs (120 to 192 atoms): 301 to 1,109 s each on 32 vCPUs (AMD EPYC).", "r²SCAN+rVV10 relaxation, with the learned potential PET-MAD choosing the steps, 3 runs (108 to 144 atoms): 70 to 1,393 s each on 16 vCPUs (AMD EPYC, Intel Xeon).", "r²SCAN+rVV10 single point, with a search for lower electronic states, 9 runs (108 to 180 atoms): 675 to 1,023 s each on 16 vCPUs (AMD EPYC, Intel Xeon).", "anneals by molecular dynamics, and relaxations with a learned potential, and not DFT, 6 runs (120 to 180 atoms): 126 to 217 s each on one shared H100.", "r²SCAN+rVV10 start of a relaxation, with the learned potential PET-MAD choosing the steps, 29 runs (120 to 180 atoms): 94 to 642 s each on 16 vCPUs (AMD EPYC, Intel Xeon).", "r²SCAN+rVV10 relaxation of a molecule in the DFT code, with the learned potential PET-MAD choosing the steps, 2 runs (2 to 13 atoms): 13 to 52 s each on 8 vCPUs (AMD EPYC, Intel Xeon).", "r²SCAN+rVV10 single point of a molecule in the DFT code, with a search for lower electronic states, 2 runs (2 to 13 atoms): 14 to 59 s each on 8 vCPUs (AMD EPYC, Intel Xeon).", "search for a layer's weakest molecule with the learned potential PET-MAD and D3(BJ) (156 atoms): 36 s on 16 vCPUs (Intel Xeon).", "rev-vdW-DF2 single point, with a search for lower electronic states, 6 runs (108 to 168 atoms): 423 to 704 s each on 16 vCPUs (AMD EPYC, Intel Xeon).", "optB88-vdW single point, with a search for lower electronic states, 6 runs (108 to 168 atoms): 378 to 1,055 s each on 16 vCPUs (AMD EPYC, Intel Xeon).", "RPBE single point, with a search for lower electronic states, 6 runs (108 to 168 atoms): 353 to 1,440 s each on 16 vCPUs (AMD EPYC, Intel Xeon).", "rev-vdW-DF2 single point of a molecule in the DFT code, with a search for lower electronic states, 2 runs (2 to 13 atoms): 14 s each on 8 vCPUs (AMD EPYC).", "optB88-vdW single point of a molecule in the DFT code, with a search for lower electronic states, 2 runs (2 to 13 atoms): 14 s each on 8 vCPUs (AMD EPYC).", "RPBE single point of a molecule in the DFT code, with a search for lower electronic states, 2 runs (2 to 13 atoms): 7 to 8 s each on 8 vCPUs (AMD EPYC).", "r²SCAN+rVV10 single point, with a search for lower electronic states, 3 runs (108 to 156 atoms): 501 to 3,336 s each on 32 vCPUs (AMD EPYC, Intel Xeon)."]}